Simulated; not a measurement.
{"formula": "CoGa", "space_group": "C2/m", "property": "magnetic ground state among collinear orders", "method": {"name": "r²SCAN", "program": "dft", "known_error": "On metals of V to Ni other than oxides and halides in our tests, it told rightly whether a magnet has a net moment or is an antiferromagnet in 82 of 96, made strong magnets' net moments 14% too large on average, and gave moments to 13 of 22 that have no magnetic order. Its competing phases and elements may have used one too. Put on one zero, their energies agreed within 0.13 meV per atom in nine of ten, but about one magnetic run in fifty ended in another state."}, "notes": ["The moments are spins alone, and a site's is that within a sphere whose radius is about 0.4 of its atom's shortest bond.", "A label such as Co1 counts that element's sites, in the structure's order.", "r²SCAN puts the magnetic metals Cr, Fe and Co too low in energy beside many of their compounds, so one that has been made can seem unstable, most of all where that element is among its competing phases.", "r²SCAN can give a metal moments that are too large, or that the real one lacks, and can choose the wrong order."], "caution": "Some of these results are doubtful; see the notes after them.", "structure": {"cell": {"a": 16.642, "b": 2.931, "c": 3.994, "beta": 100.94}, "sites": [["Co", "4i", 0.0594, 0, 0.2909], ["Co", "4i", 0.1887, 0, 0.8875], ["Ga", "4i", 0.3195, 0, 0.6171], ["Ga", "4i", 0.4374, 0, 0.206]], "relaxed_in": "r²SCAN", "starting_structure": "a calculated one from the Alexandria database"}, "values": {"magnetic_order": "antiferromagnetic", "kind_of_order_is_decided_in_this_method": true, "net_moment_μB_per_formula_unit": 0.0, "site_moments_μB": {"Co1": [0.7, -0.7], "Co2": [1.33, -1.33]}, "list_of_orders": [{"order": "the ground state's order (spins opposed in none of the Co2–Co2 pairs at 2.58 Å, half of the Co1–Co1 pairs at 2.78 Å, half of the Co1–Co2 pairs at 2.88 Å, all at 4.02 Å and none at 4.61 Å)", "energy_meV_per_magnetic_atom": -23}, {"order": "spins opposed in none of the Co2–Co2 pairs at 2.58 Å, half of the Co1–Co1 pairs at 2.78 Å, half of the Co1–Co2 pairs at 2.88 Å, all at 4.02 Å and all at 4.61 Å", "energy_meV_per_magnetic_atom": -14.9}, {"order": "spins opposed in none of the Co2–Co2 pairs at 2.58 Å, half of the Co1–Co1 pairs at 2.78 Å, half of the Co1–Co2 pairs at 2.88 Å, none at 4.02 Å and none at 4.61 Å", "energy_meV_per_magnetic_atom": -12.6}, {"order": "spins opposed in none of the Co2–Co2 pairs at 2.58 Å, none of the Co1–Co1 pairs at 2.78 Å, all of the Co1–Co2 pairs at 2.88 Å, all at 4.02 Å and all at 4.61 Å", "energy_meV_per_magnetic_atom": 0}, {"order": "spins opposed in all of the Co2–Co2 pairs at 2.58 Å, all of the Co1–Co1 pairs at 2.78 Å, none of the Co1–Co2 pairs at 2.88 Å, all at 4.02 Å and all at 4.61 Å", "energy_meV_per_magnetic_atom": 32}]}, "ground_state": {"method": "r²SCAN", "program": "dft", "energy_above_hull_meV_per_atom": 53}, "notes_on_the_results": {"notes": ["By their coarse meshes of k-points, the list's energies can be several meV off.", "The crystal lies 53 meV per atom above another structure of this formula, a measured one (COD 1540151) in space group Pm-3m.", "Spins are parallel out to 2.53 Å, and opposed in all of the Co1–Co1 pairs at 2.75 Å and in none at 2.82 Å.", "This is the lowest state found from 26 collinear starts. The list's distances and energies, per Co, are from rougher runs with fewer k-points, on the structure relaxed from parallel spins. With the two compared states relaxed and with the full k-points, this state lies 25 meV per Co below the state that parallel spins led to. Some spins of a parallel start turned over by themselves, so there is no relaxed parallel state to compare with. The list leaves out further states, from −8.4 up."]}}